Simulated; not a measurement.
{"formula": "ScMgHfZr3", "space_group": "P2_1/m", "property": "Bader charges", "method": {"name": "r²SCAN, with Bader's analysis of the density", "program": "our DFT code", "known_error": "In our tests on over 100 crystals, our DFT code's and VASP's mean charges of an element differed by 0.01 e in the median, and by about 0.3 e at most, in perchlorates, where our DFT code's match a calculation with all the electrons."}, "notes": ["Sites are numbered by element in the order of the structure's list, and are given only where an element's atoms differ by 0.05 e or more.", "A Bader charge is not an oxidation state: in a salt it's usually smaller, and in an alloy it also counts how the atoms share the space.", "Our own script averages the atoms' charges, and gives any maximum of the density on a bond between two like atoms of a non-metal or metalloid to those atoms.", "Electrons between the atoms, as in an electride, count as an atom's unless the density has a maximum there.", "The values leave out spin–orbit coupling.", "The remaining notes are on the crystal's structure and ground state.", "r²SCAN can give a metal moments that are too large, or that the real one lacks, and can choose the wrong order."], "structure": {"cell": {"a": 7.522, "b": 4.432, "c": 8.859, "beta": 107.05}, "sites": [["Sc", "2e", -0.0009, 0.25, 0.1282], ["Mg", "2e", 1.0003, 0.25, 0.6158], ["Hf", "2e", 0.6367, 0.25, 0.2847], ["Zr", "2e", 0.3416, 0.25, 0.9524], ["Zr", "2e", 0.3491, 0.25, 0.4689], ["Zr", "2e", 0.6642, 0.25, 0.792]], "relaxed_in": "r²SCAN", "starting_structure": "a calculated one from the Alexandria database"}, "values": {"mean_charges_e": {"Sc": 0.93, "Mg": 1.09, "Hf": -1.36, "Zr": -0.22}, "charges_of_unlike_sites_e": {"Zr1": -0.08, "Zr2": -0.36, "Zr3": -0.21}, "mean_basin_volumes_Å3": {"Sc": 16.8, "Mg": 10.5, "Hf": 33.9, "Zr": 26.7}}, "ground_state": {"method": "r²SCAN", "program": "our DFT code", "energy_above_hull_meV_per_atom": 97, "magnetic_order": "antiferromagnetic"}, "run_times": {"this_property": ["Our DFT code, r²SCAN single point with Bader charges (24 atoms, 168 k-points, spin-polarised): 2.8 min on 16 vCPUs (AMD EPYC)."]}}